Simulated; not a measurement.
{"formula": "AgPuTe2", "space_group": "P-42_1m", "property": "relaxed structure and formation energy", "method": {"name": "r²SCAN+rVV10", "program": "dft", "known_error": "On compounds of Pa to Cm in our tests, with or without rVV10, it missed over 50 measured formation enthalpies by 0.07 to 0.08 eV per atom and 147 volumes by 2.2% on average."}, "notes": ["A learned potential took the relaxation's first steps, and DFT finished it. No distortion of lower symmetry was looked for, except any that an order of spins or orbitals brings, so the crystal may be unstable against one.", "The values with spin–orbit coupling rest on a further run, with no atom moved and the spins started along c. All the others leave it out. With Pa to Cm we haven't tested the coupling's effect on the formation energy against measurement, and it can differ much between functionals and between programs.", "The hull is built from a list of measured and predicted phases of these elements, in the same method. Most of those were relaxed by a learned potential and then loosely by DFT, which in a few left the potential's cell as it was.", "In our tests the cohesive energies of 22 transition metals missed by 0.4 eV per atom on average, and a compound carries its elements' errors in proportion.", "In our tests the cohesive energies of Th to Cm missed by up to 1 eV per atom.", "The density takes Pu's mass number as 244.", "Our list of phases has no other structure of this formula, so none was compared.", "A partly filled 5f shell has several states in r²SCAN, and a calculation can end in one that is up to 0.1 eV per atom above the lowest, with another gap and another ranking of the magnetic orders.", "The moments on plutonium are the spins alone, without the orbital moment, which opposes the spin and is usually as large or larger. The real moments on plutonium, and their order, may be quite different, or they may vanish. With five 5f electrons plutonium's real moment is about 1 μB at most, and with six it is zero, so a larger spin here doesn't mean a larger real moment.", "Plutonium has no stable isotope, so this crystal is radioactive.", "Its two gaps alone don't show whether spin–orbit coupling has inverted the bands.", "With spin–orbit coupling a gap in r²SCAN+rVV10 is usually too narrow, unless the bands are inverted, so it needn't be nearer the real one than the gap without.", "r²SCAN+rVV10 can choose the wrong magnetic order, or give one to a crystal that really has none."], "caution": "Some of these results are doubtful; see the notes after them.", "values": {"formation_energy_eV_per_atom": -0.896, "energy_above_hull_meV_per_atom": 33, "cohesive_energy_eV_per_atom": 3.87, "band_gap_eV": 0.43, "gap_is_direct": false, "least_direct_gap_eV": 0.47, "density_g_per_cm3": 8.24, "volume_Å3_per_atom": 30.58, "magnetic_order": "ferromagnetic", "kind_of_order_is_decided_in_this_method": false, "net_moment_μB_per_formula_unit": 5.0, "formation_energy_with_spin_orbit_eV_per_atom": -0.865, "band_gap_with_spin_orbit_eV": 0.25, "dimensions_of_bonding": 3, "is_polar": false, "nearest_neighbours_Å": {"Ag–Te": 2.92, "Pu–Te": 3.06}, "neighbours": {"Ag": "4 Te at 2.92 Å [AgTe₄ tetrahedron, angles 102 to 125°]", "Pu": "6 Te (2 at 3.06, 2 at 3.09 and 2 at 3.17 Å) [PuTe₆ octahedron, angles 81 to 98°]", "Te": "2 Ag at 2.92 Å and 3 Pu (1 at 3.06, 1 at 3.09 and 1 at 3.17 Å)"}, "shortest_distances_of_other_pairs_Å": {"Ag–Pu": 3.73}, "lowest_mixture_of_other_formulas": [{"formula": "PuTe2", "space_group": "P4/nmm", "share_of_atoms": 0.75, "formation_energy_eV_per_atom": -1.239, "structure_is_from": "the Materials Project"}, {"formula": "Ag", "share_of_atoms": 0.25}], "energy_above_that_mixture_meV_per_atom": 33}, "structure": {"cell": {"a": 7.205, "c": 4.713}, "sites": [["Ag", "2a", 0, 0, 0], ["Pu", "2c", 0, 0.5, 0.2041], ["Te", "4e", 0.2021, 0.7021, 0.7165]], "relaxed_in": "r²SCAN+rVV10", "before_relaxation": {"source": "a calculated one from the Alexandria database", "space_group": "P-42_1m", "cell": {"a": 7.197, "c": 4.717}, "sites": [["Ag", "2a", 0, 0, 0], ["Pu", "2c", 0, 0.5, 0.2017], ["Te", "4e", 0.2022, 0.7022, 0.714]]}}, "notes_on_the_results": {"notes": ["Opposed spins lay about as low or lower in the rougher runs, and that order may not have been relaxed in the structure by which parallel spins then gained, so the kind of order isn't decided.", "Through its 4 Te, Ag shares edges with 4 Pu, and corners with 4 Ag (Ag–Te–Ag 122°) and 4 Pu. Through its 6 Te, Pu shares edges with 4 Ag and 2 Pu, and corners with 4 Ag and 8 Pu (Pu–Te–Pu 125 to 137°).", "The formation energy is relative to fcc Ag, distorted δ-Pu (not its usual form, antiferromagnetic in r²SCAN+rVV10, unlike the real metal) and trigonal Te.", "The band gap is indirect, from a point near k = (0.19, 0.19, 0) to a point near k = (0.1, 0.1, 0.48). Both edges of the gap belong to the majority spin. The least direct gap within one spin lies at Γ. Here k is in the reciprocal axes of the conventional cell.", "In r²SCAN+rVV10, a gap as narrow as this crystal's is often half the real one, or less."]}, "run_times": {"relaxation_and_ground_state": ["The learned potential PET-OMat, first guess at the structure, which DFT may not use (8 atoms): 9 s on 4 vCPUs (Intel Xeon).", "r²SCAN+rVV10 single point, 3 runs (8 atoms, spin-polarised): from 82 s (48 k-points) to 1.8 min (128 k-points, light settings) on 4 vCPUs (Intel Xeon), summing to 4.9 min.", "r²SCAN+rVV10 single point, 13 runs (spin-polarised): from 37 s (16 atoms, 64 k-points, light settings) to 5.4 min (8 atoms, 160 k-points) on 16 vCPUs, summing to 28 min.", "r²SCAN+rVV10 relaxation, 5 runs (spin-polarised): from 2.0 min (8 atoms, 160 k-points, 4 steps) to 30 min (16 atoms, 96 k-points, 6 steps) on 16 vCPUs (Intel Xeon), summing to 47 min.", "r²SCAN+rVV10 single point with band energies, 5 runs (8 atoms, spin-polarised): from 1.9 min (54 k-points, bands at 18 k-points) to 10 min (160 k-points, bands at 170 k-points) on 16 vCPUs (Intel Xeon), summing to 31 min.", "r²SCAN+rVV10+SOC single point with band energies, 2 runs (8 atoms, 54 k-points): 7.3 min (bands at 18 k-points) and 20 min (with a search for the band edges over many further k-points) on 16 vCPUs (Intel Xeon).", "Together these used 36 vCPU-hours."]}}